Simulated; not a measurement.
{"formula": "ZnSnTeO6", "space_group": "P321", "property": "Seebeck coefficient against doping and temperature", "of": {"carriers": "holes"}, "method": {"name": "Boltzmann equation at a constant relaxation time, on HSE06's bands with spin–orbit coupling, as our own script fitted them to its levels and r²SCAN's", "program": "The DFT code and BoltzTraP2 26.3.1", "known_error": "In our only tests with gaps over 1 eV in r²SCAN, on three oxides and TiCoSb, whose gaps reach 2.2 eV, it fell short of all 14 measured coefficients, typically by a third."}, "notes": ["BoltzTraP2 interpolated the bands from 51 k-points that symmetry leaves distinct, and misses further points near the edges by about 5 meV.", "Each mass is that of one parabolic band with as many holes and the same conductivity or Seebeck coefficient.", "The values without an axis are for grains of all orientations side by side.", "While one sign of carrier conducts, the coefficient depends on how the relaxation time changes with energy, and not on its length. The second set of values has scattering in proportion to the density of states, which in doped crystals missed measurements by more, nearly always falling short, and sometimes had the wrong sign.", "Doping only moves the Fermi level in the static crystal's bands, which is crude at 10²¹ per cm³. Phonon drag and polarons are left out, and whether the crystal can be so doped or so heated isn't calculated.", "The remaining notes are on the crystal's structure and ground state.", "The gap of an oxide of Zn, Cd, In or tetravalent Sn in r²SCAN is often half the real one."], "caution": "Some of these results are doubtful; see the notes after them.", "values": {"net_doping_per_cm3": [1e+18, 1e+19, 1e+20, 1e+21], "seebeck_coefficient_microvolt_per_K": {"300 K": [709, 512, 321, 158], "600 K": [815, 617, 419, 225], "900 K": [859, 661, 463, 266]}, "seebeck_coefficient_with_scattering_by_density_of_states_microvolt_per_K": {"300 K": [572, 374, 183, 32], "600 K": [713, 515, 318, 131], "900 K": [783, 585, 387, 194]}, "seebeck_coefficient_by_axis_microvolt_per_K": {"a": {"300 K": [674, 477, 287, 132], "600 K": [807, 609, 412, 224], "900 K": [866, 668, 470, 276]}, "c": {"300 K": [752, 554, 360, 180], "600 K": [821, 623, 425, 227], "900 K": [853, 655, 457, 258]}}, "conductivity_over_relaxation_time_1e18_per_ohm_m_s": {"300 K": [0.0068, 0.068, 0.65, 4.9], "600 K": [0.0033, 0.033, 0.32, 2.9], "900 K": [0.0022, 0.022, 0.21, 2.0]}, "conductivity_over_relaxation_time_by_axis_1e18_per_ohm_m_s": {"a": {"300 K": [0.0056, 0.056, 0.52, 3.3], "600 K": [0.0022, 0.022, 0.22, 1.9], "900 K": [0.0015, 0.015, 0.15, 1.4]}, "c": {"300 K": [0.0092, 0.092, 0.91, 8.2], "600 K": [0.0053, 0.053, 0.52, 4.9], "900 K": [0.0035, 0.035, 0.35, 3.3]}}, "fermi_level_below_the_valence_band_top_eV": {"300 K": [-0.14, -0.08, -0.02, 0.05], "600 K": [-0.37, -0.25, -0.13, -0.01], "900 K": [-0.63, -0.45, -0.27, -0.08]}, "conductivity_mass_in_electron_masses": {"300 K": [4.1, 4.2, 4.3, 5.7], "600 K": [8.6, 8.7, 8.8, 9.7], "900 K": [13, 13, 13, 14]}, "seebeck_mass_in_electron_masses": {"300 K": [5.3, 5.3, 5.6, 6.6], "600 K": [6.0, 6.0, 6.0, 6.0], "900 K": [5.7, 5.7, 5.7, 5.6]}, "highest_power_factor_over_relaxation_time_1e10_W_per_m_K2_s": {"300 K": 12, "600 K": 15, "900 K": 14}, "doping_at_that_power_factor_per_cm3": {"300 K": 1e+21, "600 K": 1e+21, "900 K": 1e+21}, "seebeck_coefficient_at_that_power_factor_microvolt_per_K": {"300 K": 161, "600 K": 225, "900 K": 266}, "gap_of_these_bands_eV": 3.42}, "structure": {"cell": {"a": 8.767, "c": 4.685}, "sites": [["Zn", "3e", 0.3701, 0, 0], ["Sn", "3f", 0.6986, 0, 0.5], ["Te", "1a", 0, 0, 0], ["Te", "2d", "1/3", "2/3", 0.4872], ["O", "6g", 0.0935, 0.2097, 0.2259], ["O", "6g", 0.1225, 0.5852, 0.2623], ["O", "6g", 0.2217, 0.4543, 0.7167]], "relaxed_in": "r²SCAN", "starting_structure": "a guess, made by putting other elements into another crystal's structure, and relaxing or resizing it with learned potentials"}, "ground_state": {"method": "r²SCAN", "program": "dft", "energy_above_hull_meV_per_atom": 0, "magnetic_order": "none"}, "notes_on_the_results": {"notes": ["The bands are r²SCAN's, corrected by a fit to HSE06's own levels at 36 k-points. Near the edges the fit misses a point that is left out of it by about 4 meV, on average.", "The bands have a gap of 3.42 eV, against a gap of 2.29 eV in r²SCAN with spin–orbit coupling.", "Within 0.3 eV of their top, the valence bands have maxima at Γ (one valley), at a point near k = (0, 0, 0.31) (2 valleys, 0.04 eV lower), at a point near k = (0, 0, 0.15) (2 valleys, 0.10 eV lower), at a point near k = (0.42, 0, 0.33) (2 valleys, in one spin–orbit branch, 0.11 eV lower) and further off at other points. Here k is in the reciprocal axes of the conventional cell. Valleys with a barrier of under 15 meV between them count as one. Where the coupling parts the spins, a valley that is named for a point may lie beside it.", "The highest power factor is sought among the dopings of 10¹⁷ to 10²¹ per cm³ that give the coefficient the carriers' own sign, and leave the Fermi level within 0.5 eV of the gap. At 600 and 900 K it is still rising at one of those limits."]}, "run_times": {"this_property": ["r²SCAN+SOC single point with band energies, 4 runs (27 atoms, 36 k-points): from 29 s (bands at 6 k-points) to 77 s (bands at 27 k-points) on 16 vCPUs, summing to 3.5 min.", "Gaussian-process model of a hybrid's correction to the bands, 3 runs: 1 to 2 s each on 4 vCPUs (AMD EPYC), summing to 4 s.", "HSE06+SOC single point with band energies, 5 runs (27 atoms, 16 k-points, bands at 6 k-points, light settings): 2.1 to 3.3 min each on 32 vCPUs, summing to 13 min.", "BoltzTraP2, band interpolation and Boltzmann transport (27 atoms, 38 bands, 51 irreducible k-points): 9 s on 4 vCPUs (AMD EPYC).", "BoltzTraP2, band interpolation and search for valleys (27 atoms, 38 bands, 51 irreducible k-points): 3 s on 4 vCPUs (AMD EPYC).", "Together these used 7.8 vCPU-hours."]}}